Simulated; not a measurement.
{"formula": "Sr4Sn3O10", "space_group": "I4/mmm", "property": "vacancy", "of": {"defect": "O vacancy", "charge": 0}, "method": {"name": "r²SCAN supercell, relaxed in a fixed cell", "program": "dft", "known_error": "In 25 pure metals the vacancy's energy was 0.3 eV from the measured one on average and up to 1.1 eV off, and O's in twelve oxides 0.8 eV and up to 1.9; no alloy or metallic compound was checked, and of magnetic compounds only two oxides, whose O vacancies were 0.3 and 0.9 eV too high."}, "notes": ["Only the neutral defect was calculated, though in a crystal with a gap a charged one may cost less.", "An element's sites are numbered in the order in which the structure lists them.", "The values leave out spin–orbit coupling.", "The remaining notes are on the crystal's structure and ground state.", "The gap in r²SCAN is typically 20 to 30% too narrow, by our tests."], "structure": {"cell": {"a": 4.063, "c": 28.78}, "sites": [["Sr", "4e", 0, 0, 0.2963], ["Sr", "4e", 0, 0, 0.4304], ["Sn", "2a", 0, 0, 0], ["Sn", "4e", 0, 0, 0.1416], ["O", "4c", 0, 0.5, 0], ["O", "4e", 0, 0, 0.0706], ["O", "4e", 0, 0, 0.2126], ["O", "8g", 0, 0.5, 0.14]], "relaxed_in": "r²SCAN", "starting_structure": "a calculated one from the Open Quantum Materials Database"}, "values": {"formation_energy_with_its_atom_put_in_its_element_eV": null, "element_as": null, "change_of_net_moment_muB": null}, "ground_state": {"method": "r²SCAN", "program": "dft", "energy_above_hull_meV_per_atom": 20, "magnetic_order": "none"}, "notes_on_the_results": {"notes": ["Its energy isn't settled. The crystal itself has a lower form, into which the defect lets it relax. With the atom put back, the supercell of 136 atoms relaxes to 16 meV per atom under the crystal, or 2.15 eV in all. There O has moved furthest, by 0.38 Å, and to within 0.1 Å the space group is C2/c. In a supercell of 136 atoms that repeats every 11.5 Å, the calculation gave 4.64 eV for the vacancy on O4, against O₂ molecules. The vacancy is set against the supercell relaxed without it, which lies 2.15 eV under the undistorted crystal. A lone vacancy's energy in this crystal may be very different, so nothing here counts as a value. A learned potential (PET-OMat) finds the crystal itself ready to distort, as DFT does, so DFT started from the undistorted crystal. Other minima weren't looked for, and one may be lower."]}, "run_times": {"this_property": ["The learned potential PET-OMat, relaxations of a supercell with a vacancy (135 atoms, 4 defect positions): 3.0 min on 16 vCPUs (AMD EPYC).", "r²SCAN relaxation in a fixed cell, 5 runs (4 k-points): from 54 s to 1.7 min (both of those: 135 atoms, 9 steps) on 16 vCPUs (AMD EPYC), summing to 6.1 min.", "r²SCAN single point, 10 runs: from 53 s (135 atoms, 4 k-points, spin-polarised) to 1.8 min (135 atoms, 12 k-points) on 16 vCPUs (AMD EPYC), summing to 12 min.", "r²SCAN single point, 2 runs (17 atoms): 12 s (96 k-points) and 12 s (32 k-points) on 4 vCPUs (AMD EPYC).", "Together these used 5.6 vCPU-hours.", "Its runs, timed or not, include those on the perfect crystal, but not any shared ones behind its element's energy."]}}